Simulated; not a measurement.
{"formula": "Nb2Mn3Pt", "space_group": "R-3m", "property": "electric field gradients and quadrupole couplings", "method": {"name": "r²SCAN", "program": "dft", "known_error": "These runs use the DFT code's usual PAW data, as the ground state did."}, "notes": ["The gradients are for atoms at rest. Vzz is the tensor's principal value of largest size. A coupling is the size of eQVzz/h, for the isotope's tabulated quadrupole moment Q (Stone, IAEA, INDC(NDS)-0833, 2021).", "Spin–orbit coupling is left out, which can move the gradients at and beside Pt. In our tests it moved some heavy elements' by next to nothing, and Bi's in Bi₂Se₃ by over half.", "We haven't compared a gradient at Pt with measurement, so the known error doesn't cover it.", "The remaining notes are on the crystal's structure and ground state.", "A non-collinear magnetic order, of which none was calculated, may be lower.", "r²SCAN can give a metal moments that are too large, or that the real one lacks, and can choose the wrong order.", "r²SCAN's large moments on Mn made several metals' volumes over 5% too large in our tests."], "caution": "Some of these results are doubtful; see the notes after them.", "values": {"sites": {"Nb": {"Vzz_1e21_V_per_m2": -2.42, "asymmetry": 0.21, "isotope": "93Nb", "quadrupole_coupling_size_MHz": 18.7, "highest_NQR_line_MHz": 3.11}, "Mn": {"Vzz_1e21_V_per_m2": -2.72, "asymmetry": 0.2, "isotope": "55Mn", "quadrupole_coupling_size_MHz": 21.7, "highest_NQR_line_MHz": 6.45}, "Pt": {"Vzz_1e21_V_per_m2": -4.57, "asymmetry": 0.3, "Vzz_axis": "towards a neighbouring Mn"}}}, "structure": {"cell": {"a": 5.04, "c": 12.527}, "sites": [["Nb", "6c", 0, 0, 0.3763], ["Mn", "9d", 0.5, 0, 0.5], ["Pt", "3a", 0, 0, 0]], "relaxed_in": "r²SCAN", "starting_structure": "a calculated one from the Alexandria database"}, "ground_state": {"method": "r²SCAN", "program": "dft", "energy_above_hull_meV_per_atom": null, "magnetic_order": "antiferromagnetic"}, "notes_on_the_results": {"notes": ["By Löwdin's projections in the DFT code, Pt's d orbitals hold 8.84 electrons, and dxy + dx²−y² − (dxz + dyz)/2 − dz² is −0.01, with z along the axis of Vzz. These counts move charge from anions to cations, so they compare only between sites with like neighbours, and to about 0.03 electron. A positive imbalance makes Vzz more positive, but uneven p orbitals, which aren't counted, often outweigh it.", "The gradient at Pt is what is left of large parts that cancel.", "At Nb and Mn, a coarser mesh of k-points may change the gradient by up to a quarter, or by 0.04 × 10²¹ V/m² where it is small.", "The gradients are those of the magnetic state, whose order, uneven filling of the orbitals or slight distortion can give a site a gradient or an asymmetry that the structure's symmetry forbids. Where it makes a site's atoms differ, the largest is given. Vzz runs from −2.72 to −1.98 at Mn. An NQR line leaves out the hyperfine field of that order, which would split it.", "The remaining notes are on the crystal's structure and ground state.", "In its magnetic order, a distortion strains the crystal by up to 0.5% and shifts atoms by up to 0.07 Å, which is averaged out in the structure that is given.", "We don't give the energy above the hull, which is in doubt."]}, "run_times": {"this_property": ["r²SCAN single point with electric field gradients (12 atoms, 1,176 k-points, spin-polarised): 6.8 min on 16 vCPUs (Intel Xeon).", "r²SCAN single point with electric field gradients on a coarser k-mesh as a check (12 atoms, 500 k-points, spin-polarised): 1.7 min on 16 vCPUs (Intel Xeon).", "r²SCAN single point (12 atoms, 512 k-points, spin-polarised): 84 s on 16 vCPUs (AMD EPYC).", "Together these used 2.6 vCPU-hours."]}}